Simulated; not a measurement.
{"formula": "Y3Pd2Zn7", "space_group": "R-3m", "property": "plasma frequency and Fermi velocity", "method": {"name": "r²SCAN", "program": "The DFT code and BoltzTraP2 26.3.1", "known_error": "In our tests on 28 metals, its plasma frequencies missed the measured ones by 13% in the median and were mostly too high, most of all in the magnets Fe and FeSn, at 1.7 and 2.6 times the measured."}, "notes": ["BoltzTraP2 interpolated the bands from 1794 irreducible k-points. The sums over the Fermi surface are at 300 K, without spin–orbit coupling. The plasma frequency is Drude's, unscreened. All electrons are taken to have one mean free path λ, which isn't calculated. Correlations that make electrons heavier are left out."], "structure": {"cell": {"a": 5.34, "c": 26.039}, "sites": [["Y", "3a", 0, 0, 0], ["Y", "6c", 0, 0, 0.1432], ["Pd", "6c", 0, 0, 0.3343], ["Zn", "3b", 0, 0, 0.5], ["Zn", "18h", 0.1652, 0.8348, 0.2517]], "relaxed_in": "r²SCAN", "starting_structure": "a calculated one from the Alexandria database"}, "values": {"plasma_frequency_eV": 4.03, "rms_fermi_velocity_1e5_m_per_s": 4.49, "resistivity_times_mean_free_path_1e-16_ohm_m2": 14.7, "lowest_plasma_frequency_eV": 3.99, "highest_plasma_frequency_eV": 4.04, "resistivity_times_mean_free_path_along_best_axis_1e-16_ohm_m2": 14.5, "resistivity_times_mean_free_path_along_worst_axis_1e-16_ohm_m2": 15.1}, "ground_state": {"method": "r²SCAN", "program": "dft", "energy_above_hull_meV_per_atom": 69, "magnetic_order": "none"}, "notes_on_the_results": {"notes": ["The plasma frequency is 4.04 eV in the ab plane and 3.99 along c, with a root mean square of 4.03. On their own k-mesh, these sums have 0.55 states per eV and atom at the Fermi level.", "The resistivity times λ is 14.5 × 10⁻¹⁶ Ω m² in the ab plane and 15.1 along c, with a harmonic mean of 14.7."]}, "run_times": {"this_property": ["r²SCAN single point with band energies (12 atoms, 242 k-points, bands at 48 k-points): 26 s on 4 vCPUs (AMD EPYC).", "r²SCAN single point with band energies, 9 runs (12 atoms, 242 k-points): from 13 s (bands at 132 k-points) to 54 s (bands at 897 k-points) on 16 vCPUs (AMD EPYC), summing to 4.0 min.", "BoltzTraP2, band interpolation and Boltzmann transport, 5 runs (12 atoms, 9 bands): from 3 s (48 irreducible k-points) to 26 s (1,794 irreducible k-points) on 4 vCPUs (Intel Xeon), summing to 48 s.", "Together these used 69 vCPU-minutes."]}}